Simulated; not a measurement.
{"formula": "Ni3RhGe2", "space_group": "Pmc2_1", "property": "orbital make-up of the electronic states", "method": {"name": "r²SCAN, with Löwdin's projections of the states", "program": "our DFT code", "known_error": "In our tests on 61 crystals, our DFT code and VASP agreed within 0.05 eV on a centre and 1 point on a share nine times in ten, but another choice of orbitals often changes a share by 10 to 60% of itself, and typically moves a centre by 0.1 eV, or by 0.3 for an early metal's d and 0.7 for a metal's p."}, "notes": ["Our DFT code projects the states on free atoms' orbitals, made orthogonal by Löwdin's method, and our own script averages over energy, so counts and shares are approximate.", "A shell's centre is the mean energy of the middle 80% of its filled states, over all its element's atoms, and its marks are the means around their 10% and 90% points. Its count includes its share of the bonds, so a formally empty shell has one too.", "Energies are from the Fermi level, and states are counted down to −12 eV, or −17 for Ge 4s and Ge 4p. A shell may have gaps between its marks, so its centre is a mean and needn't be a level. Weight in a distant band can pull a mark far out, and the centre too.", "Densities of states are of both spins, and are converged to about 5%, except beside narrow peaks and in dips. Those at the Fermi level are averaged over about 0.1 eV, so beside a steep edge they take in its tail.", "The rest of the states lies in shells that aren't named, such as most elements' outer s, or in no orbital, as between the atoms. Most metals' empty p shells aren't projected on, so their neighbours' counts and shares take in part of that weight."], "values": {"filled_shells": {"Ni 3d": {"electrons_per_atom": 8.9, "centre_eV": -2.0, "lower_mark_eV": -3.9, "upper_mark_eV": -0.8}, "Rh 4d": {"electrons_per_atom": 8.4, "centre_eV": -2.87, "lower_mark_eV": -5.5, "upper_mark_eV": -0.8}, "Ge 4s": {"electrons_per_atom": 1.4, "centre_eV": -9.98, "lower_mark_eV": -11.5, "upper_mark_eV": -5.4}, "Ge 4p": {"electrons_per_atom": 3.0, "centre_eV": -4.58, "lower_mark_eV": -6.8, "upper_mark_eV": -1.9}}, "states_at_the_fermi_level_per_eV_per_atom": 0.31, "mean_states_per_eV_per_atom_in_ranges_from_the_fermi_level": {"−1.5 to 0 eV": 1.37, "−0.3 to 0 eV": 0.38, "0 to 0.3 eV": 0.27, "0 to 1.5 eV": 0.35}, "shares_at_the_fermi_level_percent": {"Ni 3d": 53, "Rh 4d": 23, "Ge 4p": 17, "Ge 4s": 3, "the rest": 4}, "states_at_the_fermi_level_per_eV_per_atom_of_its_element": {"Ni 3d": 0.33, "Rh 4d": 0.43, "Ge 4s": 0.027, "Ge 4p": 0.15}}, "structure": {"cell": {"a": 3.703, "b": 7.119, "c": 5.623}, "sites": [["Ni", "2a", 0, 0.0658, 0], ["Ni", "2a", 0, 0.3026, 0.3991], ["Ni", "2b", 0.5, 0.1877, 0.6929], ["Rh", "2b", 0.5, 0.4321, 0.0859], ["Ge", "2a", 0, 0.3718, 0.8033], ["Ge", "2b", 0.5, 0.1224, 0.2858]], "relaxed_in": "r²SCAN", "starting_structure": "a calculated one from the Alexandria database"}, "ground_state": {"method": "r²SCAN", "program": "our DFT code", "energy_above_hull_meV_per_atom": 4, "magnetic_order": "none"}, "notes_on_the_results": {"notes": ["Within 1.5 eV of the Fermi level the density of states, per eV and atom and averaged over about 0.1 eV, is highest (2.56) at the lower end of that range. Within 1.5 eV of the Fermi level it is lowest (0.22) at +0.40 eV."]}, "run_times": {"this_property": ["Our DFT code, r²SCAN single point with density of states (12 atoms, 350 k-points, 1,944-point k-mesh for the density of states): 64 s on 16 vCPUs (AMD EPYC)."]}}